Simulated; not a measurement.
{"formula": "Co3Ir", "space_group": "P6_3/mmc", "property": "band gap", "method": {"name": "HSE06, without phonons or spin–orbit coupling", "program": "dft", "known_error": "In our tests HSE06 closed several narrow gaps, of up to 0.3 eV, and an optical one of 0.75 eV. A zero can also be false where the real crystal has a lower symmetry."}, "notes": ["The remaining notes are on the crystal's structure and ground state.", "r²SCAN puts the magnetic metals Cr, Fe and Co too low in energy beside many of their compounds, so one that has been made can seem unstable, most of all where that element is among its competing phases.", "The magnetic orders were compared without spin–orbit coupling, which is strong on Ir, and can change which is lowest.", "r²SCAN can give a metal moments that are too large, or that the real one lacks, and can choose the wrong order."], "values": {"band_gap_eV": 0.0}, "structure": {"cell": {"a": 5.144, "c": 4.113}, "sites": [["Co", "6h", 0.8377, 0.6754, 0.25], ["Ir", "2c", "1/3", "2/3", 0.25]], "relaxed_in": "r²SCAN", "starting_structure": "a calculated one from the Open Quantum Materials Database"}, "ground_state": {"method": "r²SCAN", "program": "dft", "energy_above_hull_meV_per_atom": 16, "band_gap_eV": 0.0, "band_gap_with_spin_orbit_eV": 0.0, "magnetic_order": "ferromagnetic"}, "notes_on_the_results": {"notes": ["Neither spin has a gap at the Fermi level in HSE06."]}, "run_times": {"this_property": ["HSE06 single point with band energies (8 atoms, 189 k-points, bands at 11 k-points, spin-polarised): 10 min on 16 vCPUs (AMD EPYC).", "HSE06 single point (8 atoms, 189 k-points, spin-polarised): 3.1 min on 16 vCPUs (AMD EPYC).", "Together these used 3.5 vCPU-hours."]}}